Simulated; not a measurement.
{"formula": "Cs2TlGaF6", "space_group": "Fm-3m", "property": "refractive index and optical absorption", "method": {"name": "r²SCAN with spin–orbit coupling, by independent particles, with the shift that would give HSE06's gap without the coupling, and without excitons, local fields or phonons", "program": "dft", "known_error": "In our tests it missed 15 measured gaps of compounds of Tl, Pb or Bi by 0.4 eV on average, mostly too low, and eight refractive indices were 4% too high."}, "notes": ["Each transition is smeared by 0.1 eV, which limits how well an onset is placed.", "In our tests on five halides of Tl or Pb, HSE06's gap with the coupling was 0.4 to 1.0 eV narrower than the measured one.", "The remaining notes are on the crystal's structure and ground state.", "Without spin–orbit coupling, the gap in r²SCAN of a halide of Tl or Pb is typically about 10% too narrow.", "With spin–orbit coupling a gap in r²SCAN is usually too narrow, so it needn't be nearer the real one than the gap without."], "values": {"refractive_index_at_long_wavelengths": 1.63, "electronic_permittivity": 2.64, "refractive_index_at_589_nm": 1.65, "abbe_number": 44, "onset_of_direct_absorption_at_1_per_μm_eV": 6.13, "onset_above_band_gap_eV": 0.42, "onset_of_direct_absorption_at_10_per_μm_eV": 6.13, "direct_absorption_at_589_nm_per_μm": 0, "efficiency_of_an_ideal_solar_cell_0.5_μm_thick_by_direct_absorption_percent": 0.0}, "structure": {"cell": {"a": 9.159}, "sites": [["Cs", "8c", 0.25, 0.25, 0.25], ["Tl", "4a", 0, 0, 0], ["Ga", "4b", 0.5, 0.5, 0.5], ["F", "24e", 0.2922, 0, 0]], "relaxed_in": "r²SCAN", "starting_structure": "a calculated one from the Materials Project"}, "ground_state": {"method": "r²SCAN", "program": "dft", "energy_above_hull_meV_per_atom": 0, "magnetic_order": "none"}, "notes_on_the_results": {"notes": ["Every transition is moved up by 0.70 eV, which without the coupling would make the least direct gap 6.63 eV, as in HSE06. The coupling narrows r²SCAN's least direct gap by 0.50 eV, to 5.43 eV, which the shift makes 6.13 eV. It narrows r²SCAN's band gap by 0.44 eV, and the same change turns the 6.16 eV in HSE06 into 5.72 eV.", "Up to 13 eV, the mean ε₂, smoothed by 0.1 eV, has 6 peaks, of which the lowest in energy and the most prominent are 3.9 at 6.3 eV, 3.1 at 7.3 eV, 2.9 at 7.8 eV and 1.6 at 9.0 eV.", "Without the coupling, by the same functional and shift, absorption would reach 1 per μm at 6.63 eV, which is 0.47 eV above its band gap of 6.16 eV; the index at 589 nm would be 1.64; the Abbe number would be 46.7; a film's efficiency would be 0.0%."]}, "run_times": {"this_property": ["r²SCAN single point (10 atoms, 4×4×4 k-mesh): 8 s on 4 vCPUs (Intel Xeon).", "HSE06 single point with band energies, 2 runs (10 atoms, 3×3×3 k-mesh): 5 s (bands at 1 k-point) and 11 s (bands at 5 k-points) on 16 vCPUs.", "r²SCAN+SOC single point with band energies (10 atoms, 4×4×4 k-mesh, with a search for the band edges over many further k-points): 5 s on 16 vCPUs (AMD EPYC).", "r²SCAN+SOC single point with independent-particle optics (10 atoms, 5×5×5 k-mesh, 30×30×30 k-mesh for the optics, 168 bands): 5.5 min on 16 vCPUs (AMD EPYC).", "r²SCAN single point with independent-particle optics (10 atoms, 5×5×5 k-mesh, 30×30×30 k-mesh for the optics, 84 bands): 36 s on 16 vCPUs (AMD EPYC).", "r²SCAN single point with independent-particle optics (10 atoms, 5×5×5 k-mesh, 84 bands, k·p interpolation between the k-points): 26 s on 4 vCPUs (Intel Xeon).", "Together these used 1.7 vCPU-hours."]}}